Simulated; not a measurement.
{"formula": "RhSb3", "space_group": "Im-3", "property": "the thermal expansion, the Grüneisen parameter, and the volume and bulk modulus when warm", "method": {"name": "quasi-harmonic phonons, starting from the crystal as relaxed in r²SCAN", "program": "The DFT code; the learned potential PET-OMAD; the learned potential PET-MAD; the learned potential PET-OMat", "settings": {"functional": "PBEsol", "axes": false}, "run_in": "PBEsol", "by_quantity": ["bulk modulus: PBEsol, Reuss's bound at 300 K, on the crystal relaxed again in that", "Grüneisen parameter, linear thermal expansion: PBEsol, quasi-harmonic to first order, at 300 K, on the crystal relaxed again in that", "heat capacity: PBEsol, quasi-harmonic to first order, at constant pressure, with the electrons' part, if any, at 300 K, on the crystal relaxed again in that", "mean linear thermal expansion: PBEsol, quasi-harmonic to first order, on the crystal relaxed again in that"], "in_general": "Phonons at a few wavevectors are calculated with the crystal pulled and pushed, after relaxing it in the chosen functional. Grüneisen's relation gives the expansion, at the volume of 0 K. Further anharmonicity and magnetic disorder are left out. For 50 simple crystals at 300 K, PBEsol and r²SCAN were typically 5–10% off measurement, and one time in ten a quarter off (Adachi, 2009; Corruccini and Gniewek, 1961; others). The DFT code gives the forces and stresses. Our own scripts take the compliance and the phonons by finite differences, and sum over the modes. Learned potentials, on structures that they relaxed, usually guide the choice of wavevectors and swelling.", "caveats": ["Learned potentials only chose its wavevectors and screened its stability.", "This first-order formula was chosen here over the full quasi-harmonic one because it matched measured expansions better, and this crystal may have been among those compared."]}, "values": {"mean_linear_thermal_expansion_at_300_K_by_PBEsol_in_10⁻⁶/K": 6.9, "mean_linear_thermal_expansion_from_300_to_1000_K_by_PBEsol_in_10⁻⁶/K": 7.3, "mean_Grüneisen_parameter_at_300_K_by_PBEsol": 1.3, "thermal_pressure_coefficient_at_300_K_by_PBEsol_in_MPa/K": 2.07, "Reuss_bulk_modulus_at_300_K_by_PBEsol_in_GPa": "97.3 (and 100.3 at 0 K without vibrations)", "heat_capacity_at_constant_pressure_at_300_K_by_PBEsol_in_J/(K·mol_of_atoms)": 24.0, "volume_at_300_K_with_vibrations_by_PBEsol_in_Å³_per_atom": "24.89 (and 24.71 without them)", "mean_linear_thermal_expansion_at_300_K_in_the_full_quasi-harmonic_approximation_by_PBEsol_in_10⁻⁶/K": 7.2, "share_of_the_positive_part_of_the_expansion_at_300_K_that_modes_with_a_negative_Grüneisen_parameter_cancel_by_PBEsol_in_%": 3}, "structure": {"cell": {"a": 9.312}, "sites": [["Rh", "8c", 0.25, 0.25, 0.25], ["Sb", "24g", 0, 0.1543, 0.3397]], "relaxed_in": "r²SCAN", "starting_structure": "a measured one from the Crystallography Open Database"}, "notes_on_the_results": {"notes": ["Thermal expansion, quasi-harmonic to first order, in the DFT code with PBEsol, after relaxing the crystal again in that method, to 24.71 Å³ per atom. The phonons are frozen waves at one special wavevector, in a supercell of 32 atoms, with the crystal pulled and pushed by up to 0.8%. The wavevectors were chosen by the learned potentials PET-OMAD and PET-MAD, which give 7.8 and 7.7 × 10⁻⁶/K for the mean coefficient, on structures that the potentials relaxed and DFT didn't. In our tests such a set typically missed a denser one's mean coefficient by 1%, and one time in ten by 4%.", "At 300 K the mean linear coefficient is 6.9 × 10⁻⁶/K. The mean coefficient is 4.4 at 100 K, 6.4 at 200 K, 7.1 at 400 K, 7.2 at 500 K, 7.3 at 700 K, 7.4 at 1000 K and 7.4 at 1300 K, and averages 7.3 from 300 to 1000 K. The modes and the stiffness are kept as at 0 K, so a real crystal's coefficient usually rises further when hot.", "At 300 K the coefficient is the mean Grüneisen parameter, 1.30, times the heat capacity, 1.59 J/(K cm³), over three times the bulk modulus, 99.1 GPa by Reuss's bound, all at the volume that zero-point motion gives at 0 K. The first two multiply to the thermal pressure coefficient, by which the pressure rises at fixed volume: 2.07 MPa/K. The full quasi-harmonic approximation, which lets the crystal soften as it swells and here, as a simplification, takes each frequency as a straight line in the strain, gives 7.2 × 10⁻⁶/K, which is no surer.", "The lowest third of the modes, at 83 cm⁻¹ on average and with 87% of their kinetic energy on Sb, have a Grüneisen parameter of 0.44, and add 0.8 × 10⁻⁶/K to the mean coefficient. For the middle third (154 cm⁻¹, 91% on Sb) those are 1.57 and 2.8, and for the highest (213 cm⁻¹, 53% on Rh) 1.92 and 3.3. In our test, a finer set of wavevectors typically moved such a parameter by under 0.1, but by up to 0.4, and a frequency by up to 6%. Modes with a negative Grüneisen parameter cancel 3% of what the rest adds.", "Zero-point motion changes the static crystal's volume by +0.28%, and warming to 300 K by a further +0.42%, which makes 24.89 Å³ per atom. That takes the bulk modulus from the static crystal's 100.3 GPa to 97.3. The heat capacity at 300 K is 23.8 J/(K·mol of atoms) at constant volume, and 24.0 at constant pressure.", "The calculated modes' frequencies follow, in cm⁻¹ at the volume of 0 K, with each one's Grüneisen parameter under an even pressure in brackets. At H: 3 × 51 (−0.70), 3 × 75 (0.48), 3 × 82 (0.92), 3 × 91 (1.16), 3 × 107 (0.31), 3 × 120 (0.55), 2 × 134 (1.74), 147 (2.16), 3 × 151 (1.54), 162 (1.37), 2 × 166 (1.64), 2 × 167 (1.72), 3 × 174 (1.93), 3 × 182 (1.74), 3 × 200 (1.90), 211 (1.44), 215 (1.72), 3 × 222 (2.16), 2 × 232 (1.85), 3 × 236 (2.15).", "In DFT the crystal is stable at the wavevectors that were calculated, near the volume that zero-point motion gives it, and hasn't been tested elsewhere. The electrons are smeared by 0.25 eV, which can hide an instability that comes from states near the Fermi level. The crystal is stable throughout the zone in the learned potentials PET-OMAD, PET-MAD and PET-OMat, on structures that the potentials relaxed and DFT didn't. Left out are defects, melting and other changes of phase, and any anharmonicity beyond the modes' shift with strain."], "on_the_method": {"caveats": ["The wavevectors were chosen by the learned potentials PET-OMAD and PET-MAD, which give 7.8 and 7.7 × 10⁻⁶/K for the mean coefficient, on structures that the potentials relaxed and DFT didn't. In our tests such a set typically missed a denser one's mean coefficient by 1%, and one time in ten by 4%.", "For the middle third (154 cm⁻¹, 91% on Sb) those are 1.57 and 2.8, and for the highest (213 cm⁻¹, 53% on Rh) 1.92 and 3.3. In our test, a finer set of wavevectors typically moved such a parameter by under 0.1, but by up to 0.4, and a frequency by up to 6%."]}}, "run_times": {"this_calculation": ["PBEsol single point, 12 runs (16 atoms): from 6 s (3×3×3 k-mesh) to 20 s (5×5×5 k-mesh) on 4 vCPUs, summing to 2.6 min.", "PBEsol single point, 6 runs (32 atoms, 36 k-points): 29 s to 2.1 min each on 16 vCPUs, summing to 6.7 min.", "PBEsol relaxation (16 atoms, 5×5×5 k-mesh, 5 steps): 13 s on 16 vCPUs (AMD EPYC).", "The learned potential PET-OMAD, relaxation, and quasi-harmonic phonons in supercells (16-atom unit cell): 62 s on 4 vCPUs (AMD EPYC).", "The learned potential PET-MAD, relaxation, and quasi-harmonic phonons in supercells (16-atom unit cell): 62 s on 4 vCPUs (AMD EPYC).", "The learned potential PET-OMat, relaxation, and quasi-harmonic phonons in supercells (16-atom unit cell): 63 s on 4 vCPUs (AMD EPYC).", "Together these used 2.2 vCPU-hours."]}}